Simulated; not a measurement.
{"formula": "Li4CdO3", "space_group": "R-3m", "property": "relaxed structure and formation energy", "method": {"name": "r²SCAN", "program": "dft", "known_error": "On oxides and halides in our tests, it missed measured formation enthalpies by 0.07 eV per atom and volumes by 1% on average. Its competing phases and elements may have used any of our builds. Put on one zero, their energies agreed within 0.13 meV per atom in nine of ten, but about one magnetic run in fifty ended in another state."}, "notes": ["A learned potential took the relaxation's first steps, and DFT finished it. No distortion of lower symmetry was looked for, except any that an order of spins or orbitals brings, so the crystal may be unstable against one.", "The hull is built from a list of measured and predicted phases of these elements, in the same method. Most of those were relaxed by a learned potential and then loosely by DFT, which in a few left the potential's cell as it was.", "A label such as Li1 counts that element's sites, in the structure's order.", "The formation energy is relative to bcc Li, hcp Cd and O₂ molecules.", "Our list of phases has no other structure of this formula, so none was compared.", "The gap in r²SCAN is typically 20 to 30% too narrow, by our tests."], "values": {"formation_energy_eV_per_atom": -1.801, "energy_above_hull_meV_per_atom": 1, "cohesive_energy_eV_per_atom": 3.79, "band_gap_eV": 3.16, "gap_is_direct": false, "least_direct_gap_eV": 3.24, "density_g_per_cm3": 4.2, "volume_Å3_per_atom": 9.31, "magnetic_order": "none", "dimensions_of_bonding": 3, "is_polar": false, "nearest_neighbours_Å": {"Li–O": 1.96, "Cd–O": 2.36}, "neighbours": {"Li1": "4 O (1 at 1.96 and 3 at 1.99 Å) [LiO₄ tetrahedron]", "Li2": "4 O (3 at 1.98 and 1 at 1.99 Å), 3 Li at 2.32 Å and 3 Cd at 2.78 Å [LiO₄ tetrahedron]", "Cd": "6 O at 2.36 Å and 6 Li at 2.78 Å [CdO₆ octahedron]", "O1": "8 Li at 1.99 Å", "O2": "4 Li (1 at 1.96 and 3 at 1.98 Å) and 3 Cd at 2.36 Å"}, "shortest_distances_of_other_pairs_Å": {"Li–Li": 2.28, "Cd–Cd": 3.27}, "lowest_mixture_of_other_formulas": [{"formula": "Li2CdO2", "space_group": "P-3m1", "share_of_atoms": 0.625, "formation_energy_eV_per_atom": -1.693, "structure_is_from": "OQMD"}, {"formula": "Li2O", "space_group": "Fm-3m", "share_of_atoms": 0.375, "formation_energy_eV_per_atom": -1.982, "structure_is_from": "the Materials Project"}], "energy_above_that_mixture_meV_per_atom": 1}, "structure": {"cell": {"a": 3.265, "c": 24.193}, "sites": [["Li", "6c", 0, 0, 0.1933], ["Li", "6c", 0, 0, 0.4177], ["Cd", "3a", 0, 0, 0], ["O", "3b", 0, 0, 0.5], ["O", "6c", 0, 0, 0.2744]], "relaxed_in": "r²SCAN", "before_relaxation": {"source": "a calculated one from the Open Quantum Materials Database", "space_group": "R-3m", "cell": {"a": 3.288, "c": 24.329}, "sites": [["Li", "6c", 0, 0, 0.1933], ["Li", "6c", 0, 0, 0.4172], ["Cd", "3a", 0, 0, 0], ["O", "3b", 0, 0, 0.5], ["O", "6c", 0, 0, 0.2745]]}}, "notes_on_the_results": {"notes": ["Through its 4 O, Li1 shares edges with 6 Li, and corners with 12 Li (Li–O–Li 109 to 180°) and 3 Cd. Through its 4 O, Li2 shares edges with 3 Li and 3 Cd, and corners with 10 Li (Li–O–Li 109 to 180°) and 3 Cd. Through its 6 O, Cd shares edges with 6 Li and 6 Cd, and corners with 12 Li.", "The relaxed crystal is itself among the listed phases, one from OQMD.", "No moments survive from a start with parallel spins.", "The band gap is indirect, from the zone-boundary point k = (0, 0, 1.5) to Γ. The least direct gap lies at Γ. Here k is in the reciprocal axes of the conventional cell."]}, "run_times": {"relaxation_and_ground_state": ["The learned potential PET-MAD, first guess at the structure, which DFT may not use (8 atoms): 16 s on 4 vCPUs (AMD EPYC).", "r²SCAN single point, 2 runs (8 atoms): 3 s (121 k-points, spin-polarised) and 7 s (675 k-points) on 4 vCPUs.", "r²SCAN relaxation (8 atoms, 121 k-points, 6 steps): 5 s on 4 vCPUs (AMD EPYC 9R45).", "r²SCAN single point with band energies, 2 runs (8 atoms, 121 k-points): 5 s (bands at 6 k-points) and 6 s (bands at 89 k-points) on 4 vCPUs (Intel Xeon).", "Together these used 2.8 vCPU-minutes."]}}